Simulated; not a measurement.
{"formula": "Sr2Pd4GeSb3", "space_group": "P-4m2", "property": "Bader charges", "method": {"name": "r²SCAN, with Bader's analysis of the density", "program": "our DFT code", "known_error": "In our tests on over 100 crystals, our DFT code's and VASP's mean charges of an element differed by 0.01 e in the median, and by about 0.3 e at most, in perchlorates, where our DFT code's match a calculation with all the electrons."}, "notes": ["Sites are numbered by element in the order of the structure's list, and are given only where an element's atoms differ by 0.05 e or more.", "A Bader charge is not an oxidation state: in a salt it's usually smaller, and in an alloy it also counts how the atoms share the space.", "Our own script averages the atoms' charges, and gives any maximum of the density on a bond between two like atoms of a non-metal or metalloid to those atoms.", "Electrons between the atoms, as in an electride, count as an atom's unless the density has a maximum there.", "The values leave out spin–orbit coupling."], "values": {"mean_charges_e": {"Sr": 1.43, "Pd": -0.66, "Ge": -0.02, "Sb": -0.07}, "charges_of_unlike_sites_e": {"Pd1": -0.55, "Pd2": -0.55, "Pd3": -0.77, "Sb1": 0.03, "Sb2": -0.12}, "mean_basin_volumes_Å3": {"Sr": 19.2, "Pd": 22.2, "Ge": 20.7, "Sb": 25.8}}, "structure": {"cell": {"a": 4.587, "c": 10.71}, "sites": [["Sr", "2g", 0, 0.5, 0.25], ["Pd", "1a", 0, 0, 0], ["Pd", "1b", 0.5, 0.5, 0], ["Pd", "2g", 0, 0.5, 0.6217], ["Ge", "1c", 0.5, 0.5, 0.5], ["Sb", "1d", 0, 0, 0.5], ["Sb", "2g", 0, 0.5, 0.8695]], "relaxed_in": "r²SCAN", "starting_structure": "a calculated one from the Alexandria database"}, "ground_state": {"method": "r²SCAN", "program": "our DFT code", "energy_above_hull_meV_per_atom": 6, "magnetic_order": "none"}, "run_times": {"this_property": ["Our DFT code, r²SCAN single point with Bader charges (10 atoms, 384 k-points): 30 s on 4 vCPUs (AMD EPYC)."]}}